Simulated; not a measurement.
{"formula": "PbSe", "space_group": "Fm-3m", "property": "point defect", "of": {"defect": "interstitial Se"}, "method": {"name": "HSE06 supercell at one k-point, with the atoms relaxed from where r²SCAN+rVV10 left them after a search in PBEsol, and corrected for its size, with r²SCAN+rVV10's changes of energy in a larger supercell of 128 atoms", "program": "VASP 6.6.1, with our DFT code for the band gap and the permittivities, our DFT code for the step to the valence-band top, and pydefect 0.10.1 for the correction", "known_error": "This sort of defect wasn't checked systematically, but donors' levels deeper than 0.1 eV were 0.3 eV from measured ones on average, and anion vacancies' 0.5 eV; those tests had no larger supercell and no relaxation in the hybrid. Any check of this hybrid's levels against measurement, here or in the notes, used r²SCAN's step from the supercell's highest filled level to the valence-band top. None was repeated with the hybrid's own step, which is used here. That step is calculated in our DFT code, and is taken to be the same in VASP."}, "notes": ["Charges from +4 to −2 were calculated, in a supercell of 54 atoms whose images lie 13.0 Å apart. There, at one mean-value k-point, away from Γ, VASP relaxed 19 defect structures with PBEsol, and then, with r²SCAN+rVV10, the best at each charge that the defect held. A relaxation stops, often at its first step in the second functional, once it is predicted to gain under 4 meV more in the first or 8 meV in the second, and that gain is counted. One that runs out of steps may have up to 50 meV left. The size correction (after Kumagai and Oba) uses a static permittivity of over 200.", "Only the nearest neighbours are listed, so longer bonds may be left out.", "The remaining notes are on the crystal's structure and ground state.", "Without spin–orbit coupling, the gap in r²SCAN+rVV10 of a compound of Pb, Bi or Po can be far wider than the real one, as it is in PbTe and Bi₂Te₃.", "With spin–orbit coupling a gap in r²SCAN+rVV10 is usually too narrow, so it needn't be nearer the real one than the gap without."], "values": {"host_band_gap_eV": 0.72, "stable_charges": [0], "transition_levels": []}, "structure": {"cell": {"a": 6.14}, "sites": [["Pb", "4a", 0, 0, 0], ["Se", "4b", 0.5, 0.5, 0.5]], "relaxed_in": "r²SCAN+rVV10", "starting_structure": "a measured one from the Crystallography Open Database"}, "ground_state": {"method": "r²SCAN+rVV10", "program": "our DFT code", "energy_above_hull_meV_per_atom": 0, "magnetic_order": "none"}, "notes_on_the_results": {"notes": ["VASP then relaxed the perfect cell and four of the defect's structures in HSE06, on the same lattice but without dispersion forces. The perfect cell's atoms hardly moved. The valence-band top is the perfect cell's highest level, moved by HSE06's own step from its k-point to the true top, and the gap of 0.7 eV is HSE06's by our DFT code. Spin–orbit coupling is left out, and may narrow that gap by up to about 1 eV. The step from the perfect cell's highest filled level to the valence-band top is 0.39 eV, by two HSE06 runs in our DFT code on r²SCAN+rVV10's structures: the perfect supercell at its one k-point, and the crystal's own cell on a k-mesh. Having only one k-point shifts that level, usually downwards through the exact exchange, and counting the step from it cancels that error.", "With r²SCAN+rVV10, VASP also relaxed the states that are stable or nearly so in a larger supercell, of 128 atoms whose images lie 17.4 Å apart, and corrected them likewise. That changed their energies by +0.45 eV at +2, +0.25 eV at +1, +0.14 eV at 0 and +0.08 eV at −2. HSE06 wasn't run in that cell, and its energies at those charges are given the same changes.", "The defect is neutral at every Fermi level, with no level found in the gap. No positive state was found to be stable in the gap (though the crossing (+1/0) lies only 0.02 eV inside the valence band). No negative state was found to be stable in the gap (though the crossing (0/−2) lies only 0.18 eV inside the conduction band).", "Counting from the valence-band top, the study from r²SCAN+rVV10's energies, in the same gap, has no level in the gap.", "At a charge of 0, it has 2 Se at 2.44 to 2.73 Å and 2 Pb at 2.78 Å.", "At a charge of +2 it can rearrange, but the best such structure that was found misses being stable by 0.14 eV where it comes nearest: it has 1 Se at 2.28 Å, and one Se atom has moved 1.1 Å away from it.", "The defect's own relaxation in HSE06 gained 0.01 eV at +2, 0.02 eV at +1, 0.02 eV at 0 and 0.01 eV at −2.", "The remaining notes are on the crystal's structure and ground state.", "An estimate puts this formula's other structure higher. It rests on a stored DFT result in our DFT code's r²SCAN+rVV10."]}, "run_times": {"this_property": ["Our DFT code, r²SCAN single point, 2 runs (2 atoms): 3 s (6×6×6 k-mesh) and 5 s (9×9×9 k-mesh) on 4 vCPUs.", "Our DFT code, r²SCAN single point with band energies, 3 runs (2 atoms, 7×7×7 k-mesh): from 3 s (bands at 3 k-points) to 5 s (bands at 4 k-points) on 4 vCPUs, summing to 13 s.", "Our DFT code, HSE06 single point (2 atoms, 6×6×6 k-mesh): 5 s on 16 vCPUs (AMD EPYC).", "Our DFT code, r²SCAN DFPT Γ-point phonons, permittivity and Born charges with their ground state (2 atoms, 9×9×9 k-mesh, 9×9×9 k-mesh for the density and further k-points of its own for the field's response): 30 s on 4 vCPUs (Intel Xeon).", "Our DFT code, r²SCAN DFPT Γ-point phonons with their ground state (2 atoms, 14×14×14 k-mesh): 6 s on 16 vCPUs (AMD EPYC).", "pydefect, finite-size charge corrections, 24 runs: 1 to 3 s each on 4 vCPUs, summing to 48 s.", "Our DFT code, HSE06 single point of the perfect supercell for the step to the valence-band top (54 atoms, 1 k-point): 17 s on 16 vCPUs (Intel Xeon).", "Our DFT code, HSE06 single point with band edges for the step to the valence-band top (2 atoms, 392 k-points): 7 s on 16 vCPUs (Intel Xeon).", "Its runs, timed or not, include those on the perfect crystal, and the semilocal search for the defect's structures."]}}